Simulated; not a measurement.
{"formula": "AgCu2AsTe4", "space_group": "I-42m", "property": "orbital make-up of the electronic states", "method": {"name": "r²SCAN+rVV10, with Löwdin's projections of the states", "program": "our DFT code", "known_error": "In our tests on 61 crystals, our DFT code and VASP agreed within 0.05 eV on a centre and 1 point on a share nine times in ten, but another choice of orbitals often changes a share by 10 to 60% of itself, and typically moves a centre by 0.1 eV, or by 0.3 for an early metal's d and 0.7 for a metal's p."}, "notes": ["Our DFT code projects the states on free atoms' orbitals, made orthogonal by Löwdin's method, and our own script averages over energy, so counts and shares are approximate.", "A shell's centre is the mean energy of the middle 80% of its filled states, over all its element's atoms, and its marks are the means around their 10% and 90% points. Its count includes its share of the bonds, so a formally empty shell has one too.", "Energies are from the Fermi level, and states are counted down to −12 eV, or −17 for As 4s, As 4p, Te 5s and Te 5p. A shell may have gaps between its marks, so its centre is a mean and needn't be a level. Weight in a distant band can pull a mark far out, and the centre too.", "Densities of states are of both spins, and are converged to about 5%, except beside narrow peaks and in dips. Those at the Fermi level are averaged over about 0.1 eV, so beside a steep edge they take in its tail.", "The rest of the states lies in shells that aren't named, such as most elements' outer s, or in no orbital, as between the atoms. Most metals' empty p shells aren't projected on, so their neighbours' counts and shares take in part of that weight.", "These states are calculated without spin–orbit coupling, which would split Te 5p.", "The remaining notes are on the crystal's structure and ground state.", "r²SCAN+rVV10 puts Cu's and Ag's filled d levels too high, so such a compound's gap is typically 0.6 to 1.1 eV too narrow, and can close."], "values": {"filled_shells": {"Ag 4d": {"electrons_per_atom": 9.8, "centre_eV": -4.39, "lower_mark_eV": -5.2, "upper_mark_eV": -2.7}, "Cu 3d": {"electrons_per_atom": 9.8, "centre_eV": -2.74, "lower_mark_eV": -3.9, "upper_mark_eV": -1.5}, "As 4s": {"electrons_per_atom": 1.7, "centre_eV": -12.16, "lower_mark_eV": -14.0, "upper_mark_eV": -6.9}, "As 4p": {"electrons_per_atom": 3.1, "centre_eV": -4.84, "lower_mark_eV": -10.3, "upper_mark_eV": -1.9}, "Te 5s": {"electrons_per_atom": 1.8, "centre_eV": -11.66, "lower_mark_eV": -13.2, "upper_mark_eV": -7.1}, "Te 5p": {"electrons_per_atom": 4.4, "centre_eV": -3.31, "lower_mark_eV": -5.6, "upper_mark_eV": -0.8}}, "states_at_the_fermi_level_per_eV_per_atom": 0.15, "mean_states_per_eV_per_atom_in_ranges_from_the_fermi_level": {"−1.5 to 0 eV": 0.55, "−0.3 to 0 eV": 0.23, "0 to 0.3 eV": 0.21, "0 to 1.5 eV": 0.17}, "shares_at_the_fermi_level_percent": {"Te 5p": 68, "Cu 3d": 16, "As 4s": 5, "Ag 4d": 3, "As 4p": 3, "Te 5s": 1, "the rest": 4}, "states_at_the_fermi_level_per_eV_per_atom_of_its_element": {"Ag 4d": 0.041, "Cu 3d": 0.094, "As 4s": 0.064, "As 4p": 0.032, "Te 5s": 0.004, "Te 5p": 0.2}}, "structure": {"cell": {"a": 6.131, "c": 11.72}, "sites": [["Ag", "2a", 0, 0, 0], ["Cu", "4d", 0, 0.5, 0.25], ["As", "2b", 0, 0, 0.5], ["Te", "8i", 0.243, 0.243, 0.3622]], "relaxed_in": "r²SCAN+rVV10", "starting_structure": "a calculated one from the Alexandria database"}, "ground_state": {"method": "r²SCAN+rVV10", "program": "our DFT code", "energy_above_hull_meV_per_atom": 30, "magnetic_order": "none"}, "notes_on_the_results": {"notes": ["Within 1.5 eV of the Fermi level the density of states, per eV and atom and averaged over about 0.1 eV, is highest (0.91) at the lower end of that range. Unaveraged, it is under 0.002, as in a gap or a very light band, from about +0.64 to +1.29 eV."]}, "run_times": {"this_property": ["Our DFT code, r²SCAN+rVV10 single point with density of states (8 atoms, 7×7×7 k-mesh, 12×12×12 k-mesh for the density of states): 35 s on 16 vCPUs (AMD EPYC)."]}}